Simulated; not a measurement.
{"formula": "C4H6LiN3O6", "space_group": "P-1", "property": "effective masses", "method": {"name": "r²SCAN+rVV10 without spin–orbit coupling or phonons, as the bare bands' conductivity masses, averaged over each edge's carriers at 300 K", "program": "The DFT code and BoltzTraP2 26.3.1"}, "notes": ["A carrier's mass is the harmonic mean over directions.", "The distance to the next band is the least at one k-point, among the states within 0.1 eV of the edge.", "Values are capped at 50 mₑ. A heavier mass is only rough, and the interpolation's noise can make it far too light.", "Coordinates of k are in the reciprocal axes of the conventional cell.", "The remaining notes are on the crystal's structure and ground state.", "In a crystal of molecules, the gap in r²SCAN+rVV10 was typically 35 to 45% narrower than by G₀W₀ in our tests."], "caution": "Some of these results are doubtful; see the notes after them.", "structure": {"cell": {"a": 5.003, "b": 7.746, "c": 10.006, "alpha": 67.61, "beta": 77.72, "gamma": 87.35}, "sites": [["Li", "2i", 0.0117, 0.1694, 0.0146], ["C", "2i", -0.0031, 0.7398, 0.7256], ["C", "2i", 0.0817, 0.7054, 0.4691], ["C", "2i", 0.1223, 0.6715, 0.6193], ["C", "2i", 0.2294, 0.1348, 0.2673], ["O", "2i", 0.1241, 0.2025, 0.5686], ["O", "2i", 0.2148, 0.0752, 0.8616], ["O", "2i", 0.2314, 0.6964, 0.1101], ["O", "2i", 0.2529, 0.6421, 0.3906], ["O", "2i", 0.2935, 0.0918, 0.1588], ["O", "2i", 0.3567, 0.0729, 0.3772], ["N", "2i", 0.1208, 0.6697, 0.8418], ["N", "2i", 0.3143, 0.5618, 0.6804], ["N", "2i", 0.3119, 0.5607, 0.8148], ["H", "2i", 0.1882, 0.1268, 0.76], ["H", "2i", 0.2312, 0.6926, 0.209], ["H", "2i", 0.273, 0.1241, 0.4579], ["H", "2i", 0.3862, 0.6248, 0.089], ["H", "2i", 0.4017, 0.0303, 0.8554], ["H", "2i", 0.4565, 0.4864, 0.6363]], "relaxed_in": "r²SCAN+rVV10", "starting_structure": "a measured one from the Crystallography Open Database"}, "values": {"electron_mass_mₑ": 3.3, "electron_masses_by_direction_mₑ": {"at 11° from b": 1.4, "at 9° from a": 7.0, "at 4° from the normal to the ab plane": 25}, "electron_density_of_states_mass_mₑ": 4.2, "effective_density_of_conduction_states_at_300_K_per_cm3": 2.2e+20, "conduction_bottom_at": "zone-boundary point k = (0, 0.5, 0.5)", "distance_to_the_next_conduction_band_eV": 0.54, "hole_mass_mₑ": 7.7, "hole_masses_by_direction_mₑ": {"at 2° from c": 2.9, "at 14° from [1−10]": 32, "at 28° from the normal to the bc plane": "over 50"}, "hole_density_of_states_mass_mₑ": 14, "effective_density_of_valence_states_at_300_K_per_cm3": 1.3e+21, "valence_top_at": "Γ", "distance_to_the_next_valence_band_eV": 0.0}, "ground_state": {"method": "r²SCAN+rVV10", "program": "dft", "energy_above_hull_meV_per_atom": 149, "magnetic_order": "none"}, "notes_on_the_results": {"notes": ["Holes, whose edge lies at Γ: 2.94 mₑ at 2° from c, 32.4 at 14° from [1−10] and 54 at 28° from the normal to the bc plane, with a harmonic mean of 7.70. Their density-of-states mass, with all bands and valleys, is 13.8 mₑ. At the edge's own wavevector, the next band lies 0.07 eV lower. Among the states within 0.1 eV of the edge, that vertical distance falls to zero.", "HSE06 puts the valence top at zone-boundary point k = (0.5, 0, 0.5), so the holes' masses may differ from these.", "The interpolation failed our checks on a uniform k-mesh of 160 points, so these masses are from one of 480, with any finer points near the band edges.", "The remaining notes are on the crystal's structure and ground state.", "Its volume ends 8% smaller than in the measured structure from which it began. The calculation leaves out thermal and zero-point expansion."], "on_the_method": {"known_error": "We have no test on crystals of molecules or on bands as narrow as its electrons' and holes', whose masses depend strongly on the functional, and whose real carriers often hop as small polarons."}}, "run_times": {"this_property": ["r²SCAN+rVV10 single point with band energies, 10 runs (40 atoms, 30 k-points): from 11 s (bands at 82 k-points) to 55 s (bands at 776 k-points) on 16 vCPUs, summing to 5.3 min.", "BoltzTraP2, band interpolation and Boltzmann transport (40 atoms, 10 bands, 616 irreducible k-points): 10 s on 4 vCPUs (AMD EPYC).", "BoltzTraP2, band interpolation and Boltzmann transport (40 atoms, 10 bands, 1,776 irreducible k-points): 32 s on 32 vCPUs (Intel Xeon).", "Together these used 1.7 vCPU-hours."]}}